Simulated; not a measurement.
{"step": "Ir(C2H4)2(Cp)* → Ir(C2H4)2* + (Cp)*", "covered_by": "CO*, 14 in the cell, or 7.7 a nm²", "abbreviations": {"Cp": "cyclopentadienyl, C5H5"}, "face": "Ir(211)", "about": "Part of a network of reactions for the thermal atomic layer deposition of Ir on itself. The slab was cut from the crystal at rev-vdW-DF2's lattice (a = 3.859 Å), and is 8.5 Å thick, with its lowest 50% of atoms held. It has (111) terraces three atoms wide, between (100) steps. In rev-vdW-DF2's tests of this slab with Cl, CO and an adatom, a finer k-mesh than the energies' moved an energy of adsorption by up to 0.008 eV (0.4%), a wider cell (where the site was the same) by 0.009 eV (0.5%), and more held layers by 0.02 eV (1.2%), where the percentages are of those energies' mean size.", "method": "Plane-wave PAW DFT in our DFT code. rev-vdW-DF2 made the structures and vibrations, from starts that learned potentials proposed, and r²SCAN+rVV10, optB88-vdW and RPBE are single points on those structures. optB88-vdW is close kin to rev-vdW-DF2, so their agreement shows little. RPBE has no dispersion, so it binds large fragments too weakly, to the slab and to each other. A star marks what is adsorbed. Energies are electronic, with no zero-point energy unless they say so. PET-MAD ran with D3 dispersion. The slab is Ir120, with its lowest 60 atoms held, in a cell of 1.82 nm² by 27.5 Å, with a dipole correction. Its k-mesh is 2×2 shifted for structures and 2×2 shifted for energies, which are extrapolated from a Gaussian smearing of 0.2 eV. Each energy had a search for lower electronic states. rev-vdW-DF2's also tested for a magnet, and the other methods have spin only where it found one. In a bond or a structure the slab's atoms are marked (s) and the layer's (l), and z is from the slab's highest atom under the layer alone. Atoms count as bonded within 1.22 times the sum of their covalent radii plus 0.1 Å, and hollows of different stacking aren't told apart. Wavenumbers are with the slab held still, so by the reduced mass the stretch of a bond to one of its atoms is too low, by up to about half where that atom is much the lighter. The layer is held still too, so the stretch of a heavy atom's bond to one of its light atoms can be several times too low. The layer's copies are spectators, and whatever the equation names is added to them. Every structure has that same count, which stay whole on the slab but are arranged anew, and its energy is taken against the layer alone, as its own search arranged it, which needn't be the lowest way. What is added can squeeze the spectators into the rest of a small cell, which can cost more than on a wide face at this coverage. Only a metal atom that is added, bare or in a complex, may bond to spectators, and not if one of its ligands is their like. Any other bond to one counts as another species, and so as another step. Whether such a layer would form, or last at a process's temperature, isn't tested here. Each reactant and product is at its lowest found, in a cell of its own with the whole layer. But Ir(C2H4)2(Cp)* was sought by landing the free molecule, so a lower form may lie behind a barrier. A path may pass through such a form, and the values still count from the given one.", "the_layer_alone_in_rev-vdW-DF2": {"copies_by_their_bonds": {"C to 1 Ir": 14}}, "search": "The learned potential PET-MAD began 64 scans, tried tops in 96 further arrangements of the spectators, and refined the lowest. A further search put DFT's top on the clean face among the spectators. DFT tried only the lowest few paths, and a lower one may exist. Moves between sites, of the spectators too, are taken to be faster than the step.", "known_errors": ["Against 15 barriers of small molecules on Ru, Rh, Ir and NiAl, derived from measurements (three are those of functionals that match molecular beams, one of them RPBE), the mean absolute error was 0.41 eV (46% of the mean size) in rev-vdW-DF2, 0.50 (55%) in r²SCAN+rVV10, 0.35 (39%) in optB88-vdW and 0.16 (18%) in RPBE. On average rev-vdW-DF2 put the 7 from the gas 0.56 eV (77%) too low, the 5 splittings on the surface 0.29 eV (31%) too low and the 3 recombinations 0.28 eV (22%) too high. In rev-vdW-DF2, 29 differences between them of over 0.2 eV (0.87 on average) were 58% off, and 86% had the right sign. So rev-vdW-DF2 missed our pass mark (0.2 eV and 25%, with differences under 50% off and 85% right in sign). RPBE met it. Trends between faces are barely tested. No measured case had a halogen, a precursor or a large ligand, or was on Mo or a silicide.", "In all 26 whole reactions that were checked against tabulated enthalpies (of metal halides, carbonyls and RuO₄), all four methods put the way from the gaseous precursor to the film too far uphill, by a mean 1.6 to 1.9 eV a molecule (47% to 57% of the mean size). Their spread doesn't show this error, and how it's shared among the steps is unknown.", "That check is of clean faces. Among spectators only two values were checked, water's binding among O on Ru and CO's barrier to burning among O on Rh (with 0.44 of a layer, against the measured 0.5), and the mean absolute error was 0.18 eV (20% of the mean size) in rev-vdW-DF2, 0.33 (37%) in r²SCAN+rVV10, 0.18 (21%) in optB88-vdW and 0.27 (30%) in RPBE. These are too few for a pass.", "A lower arrangement may exist. A fragment that is no step's reactant has seldom had such a start.", "Of 161 random states and tops on covered faces, a search twice as long from another seed found one lower by over 0.1 eV for 29 (18%), by 1.12 eV at most, and only a higher one for 25. It found one for 1 of the 2 that had none.", "In 14 random cases with no spin in the narrower cells, VASP's r²SCAN+rVV10 gave the saddles' heights over their two ends within 0.008 eV of this program's on average (1.0% of their mean size), and 0.04 eV at worst."], "outcome": "The top is a saddle that was converged on DFT's forces, with a negative curvature along its mode. DFT relaxations from its two sides gave the structures before and after it. Those could stop at 0.05 eV/Å, so either may be a shelf and no true minimum. It's the highest point of a path of several stages, not all of which DFT followed. The reactants are still whole on both sides of this saddle, so it only changes how they're bound. A further search went on from there towards the products, and its top lies 0.75 eV lower in rev-vdW-DF2.", "top_above_the_reactants_eV": {"covered": {"rev-vdW-DF2": 2.34, "r²SCAN+rVV10": 2.28, "optB88-vdW": 2.67, "RPBE": 3.71, "range": "1.43 eV, 52% of their mean size (0.39 eV without RPBE)"}, "clean": {"rev-vdW-DF2": 0.01, "r²SCAN+rVV10": 0.01, "optB88-vdW": 0.03, "RPBE": 0.02}}, "top_above_the_free_molecule_eV": {"covered": {"rev-vdW-DF2": 0.62, "r²SCAN+rVV10": -0.06, "optB88-vdW": 0.93, "RPBE": 5.67, "range": "5.73 eV, 315% of their mean size (0.99 eV without RPBE)", "signs": "differ"}, "clean": {"rev-vdW-DF2": -4.9, "r²SCAN+rVV10": -5.62, "optB88-vdW": -4.7, "RPBE": -2.33}}, "rise_of_the_top_from_the_clean_face_eV": {"rev-vdW-DF2": 5.52, "r²SCAN+rVV10": 5.56, "optB88-vdW": 5.63, "RPBE": 8.0, "range": "2.48 eV, 40% of their mean size (0.11 eV without RPBE)", "signs": "agree"}, "rates": {"about": "By transition-state theory, at kT/h over the highest in free energy of the top and the two sides, with no tunnelling, diffusion or count of equivalent paths. Where two fragments meet, a constant is per site, and is to be multiplied by both coverages. The adsorbate's atoms vibrate harmonically on a rigid slab, with imaginary modes and those under 50 cm⁻¹ raised to that, which understates the entropy of what is loosely bound. They leave out the layer's own vibrations and the entropy of its arrangements. The products apart have no energy here, so no rise to them is counted.", "°C": [200, 300, 400], "forward": {"rev-vdW-DF2_zero_point_change_to_the_top_eV": -0.06, "rev-vdW-DF2_prefactor_over_the_top_at_300_°C_per_s": "2.4e+12", "log10_rate_constant_per_s": {"rev-vdW-DF2": [-11.9, -7.6, -4.6], "r²SCAN+rVV10": [-11.2, -7.1, -4.2], "optB88-vdW": [-15.4, -10.5, -7.1], "RPBE": [-26.5, -19.7, -14.9], "range": [15.3, 12.6, 10.7], "range_without_RPBE": [4.2, 3.4, 2.9]}}, "from_the_gas": {"about": "Of an ideal gas that is trapped at every collision, and then either leaves or takes this step, on 15 sites a nm². It assumes a free way to where the path begins, which may be a ready hole in the layer, so the real chance may be orders of magnitude lower.", "collisions_per_site_and_s_at_10_Pa": [4600.0, 4100.0, 3800.0], "log10_chance_per_collision_if_the_way_in_is_free": {"rev-vdW-DF2": [-13.4, -12.3, -11.5], "r²SCAN+rVV10": [-6.1, -6.3, -6.4], "optB88-vdW": [-16.6, -15.0, -13.8], "RPBE": [-67.2, -56.7, -49.3], "range": [61.1, 50.4, 42.9], "range_without_RPBE": [10.5, 8.7, 7.4]}}}, "in_rev-vdW-DF2": {"apart": {"Ir(C2H4)2(Cp)*": "Ir to 3 Ir; C to 1 Ir (×3); H to 1 Ir"}, "along_the_path": {"before": {"eV_against_the_top_on_the_structures_mesh": -0.02, "parting_Ir1–C20_Å": 2.24, "bonded": "Ir to 4 Ir; C to 1 Ir (×5); H to 1 Ir"}, "top": {"eV_against_the_top_on_the_structures_mesh": 0.0, "parting_Ir1–C20_Å": 2.2, "bonded": "Ir to 4 Ir; C to 1 Ir (×5); H to 1 Ir"}, "after": {"eV_against_the_top_on_the_structures_mesh": -0.37, "parting_Ir1–C20_Å": 2.1, "bonded": "Ir to 4 Ir; C to 1 Ir (×6); H to 1 Ir"}}, "at_the_top": {"bonds_to_the_slab_Å": {"Ir1–Ir(s)": [2.66, 2.66, 2.9, 3.0], "C5–Ir(s)": [2.08], "C8–Ir(s)": [2.1], "C11–Ir(s)": [2.31], "H12–Ir(s)": [1.86], "C16–Ir(s)": [2.15], "C18–Ir(s)": [2.19]}, "own_bonds_Å": {"Ir1–C2": 2.16, "C2–C5": 1.5, "Ir1–C11": 2.13, "C8–C11": 1.5, "C11–H12": 1.2, "C14–C16": 1.47, "C16–C18": 1.51, "Ir1–C20": 2.2, "C18–C20": 1.48, "Ir1–C22": 2.2, "C14–C22": 1.41, "C20–C22": 1.44}, "bader_charge_e": 0.09, "bader_charges_e": {"Ir1": 0.37, "C2": -0.08, "C5": -0.13, "C8": -0.13, "C11": -0.17, "C14": -0.04, "C16": -0.1, "C18": -0.11, "C20": -0.06, "C22": -0.08}, "work_function_eV": {"the_layer_alone": 6.36, "with_it": 5.55}, "wavenumbers_cm-1": "69i 50 90 112 141 147 179 180 220 237 289 295 328 355 403 434 435 483 510 552 587 601 627 699 724 757 775 821 876 886 903 906 914 948 976 992 996 1013 1014 1025 1033 1048 1068 1089 1136 1149 1190 1203 1210 1272 1358 1371 1374 1382 1388 1497 2029 2815 2881 2892 2920 2936 2939 2944 3028 3113 3132 3149 3160", "to_the_nearest_spectators_Å": ["H10–O(l) 2.29", "H9–O(l) 2.30", "H3–C(l) 2.33"], "structure_Å": "Ir1 0.00 0.00 1.08; C2 -0.25 -1.85 2.17; H3 0.67 -2.37 1.92; H4 -0.23 -1.59 3.24; C5 -1.43 -2.74 1.91; H6 -2.35 -2.40 2.41; H7 -1.20 -3.75 2.30; C8 -2.45 1.81 1.91; H9 -3.39 1.87 2.49; H10 -1.79 2.63 2.25; C11 -1.86 0.44 2.03; H12 -2.72 -0.35 1.74; H13 -1.78 0.06 3.07; C14 2.32 0.05 2.47; H15 2.76 -0.89 2.79; C16 3.06 1.14 1.81; H17 3.89 1.48 2.45; C18 1.99 2.17 1.53; H19 2.24 3.22 1.76; C20 0.76 1.72 2.22; H21 -0.01 2.44 2.50; C22 1.07 0.51 2.93; H23 0.53 0.13 3.80; Ir(s) -0.21 0.04 -1.57; Ir(s) 2.18 -0.83 -0.81; Ir(s) 1.54 1.81 -0.59; Ir(s) -2.36 -0.38 -0.08; Ir(s) -1.89 -3.06 -0.09; Ir(s) -2.97 2.22 -0.08; Ir(s) 4.01 0.92 -0.11; O(l) -0.67 4.48 1.53; O(l) -5.43 2.94 2.38; C(l) 2.65 -3.37 1.22"}}, "notes": ["Ir(C2H4)2(Cp)* is bound differently on the clean face (Ir to 5 Ir; C to 1 Ir (×6); H to 1 Ir), so the two faces' values are of unlike states.", "In RPBE the reactant lies above the free molecule at this structure, so barriers and rates from that state mean little there."], "doubts": ["Some of these results are doubtful; see the notes after them."], "notes_on_the_results": {"doubts": ["Ir(C2H4)2(Cp)* on the clean face has a ring that lies on the slab, and holds its Ir by only one carbon, so it's well on the way to splitting.", "In rev-vdW-DF2 1 of 5 starts of Ir(C2H4)2(Cp)* on the clean face didn't stay as they were. The lowest of those became Ir(CH2CH)(C2H4)(Cp)* + H*, 0.21 eV above the given state, which may be short-lived.", "On PET-MAD 14 of 112 starts of Ir(C2H4)2(Cp)* on the clean face broke up, so it may split as it lands. Its state is only the lowest that stayed whole."]}, "run_times": ["a search for a fragment's layers with the learned potential PET-MAD (196 atoms): 5,091 s on 16 vCPUs (AMD EPYC).", "anneals by molecular dynamics, and relaxations with a learned potential, and not DFT (148 atoms): 40 s on one shared H100.", "relaxations with a learned potential, and not DFT (148 atoms): 1 s on one shared H100.", "rev-vdW-DF2 relaxation of a slab in our DFT code, 4 runs (148 atoms): 504 to 1,521 s each on 16 vCPUs (AMD EPYC, Intel Xeon).", "rev-vdW-DF2 single point on a slab in our DFT code, with a search for lower electronic states, 4 runs (148 to 171 atoms): 121 to 804 s each on 16 vCPUs (AMD EPYC, Intel Xeon).", "a search for a fragment's poses with the learned potential PET-MAD (143 atoms): 3,011 s on 16 vCPUs (Intel Xeon).", "a search for a step's saddles with the learned potential PET-MAD, 4 runs (143 to 171 atoms): 2,574 to 9,884 s each on 16 vCPUs (AMD EPYC, Intel Xeon).", "a search for a fragment's poses among spectators with the learned potential PET-MAD (171 atoms): 2,185 s on 16 vCPUs (AMD EPYC).", "rev-vdW-DF2 search for a saddle and its ends in our DFT code, with the learned potential PET-MAD choosing the steps, 2 runs (171 atoms): 2,256 to 5,572 s each on 16 vCPUs (Intel Xeon).", "r²SCAN+rVV10 single point on a slab in our DFT code, with a search for lower electronic states, 2 runs (148 to 171 atoms): 468 to 673 s each on 16 vCPUs (Intel Xeon).", "optB88-vdW single point on a slab in our DFT code, with a search for lower electronic states, 2 runs (148 to 171 atoms): 105 to 150 s each on 16 vCPUs (AMD EPYC, Intel Xeon).", "RPBE single point on a slab in our DFT code, with a search for lower electronic states, 2 runs (148 to 171 atoms): 102 to 117 s each on 16 vCPUs (Intel Xeon).", "rev-vdW-DF2 force constants of an adsorbate by finite differences in our DFT code, 4 runs (171 atoms): 2,681 to 6,289 s each on 16 vCPUs (Intel Xeon)."]}